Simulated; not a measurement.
{"formula": "EuZrAs2", "space_group": "R-3m", "property": "plasma frequency and Fermi velocity", "method": {"name": "r²SCAN", "program": "The DFT code and BoltzTraP2 26.3.1", "known_error": "In our tests on 28 metals, its plasma frequencies missed the measured ones by 13% in the median and were mostly too high, most of all in the magnets Fe and FeSn, at 1.7 and 2.6 times the measured."}, "notes": ["BoltzTraP2 interpolated the bands from 338 irreducible k-points. The sums over the Fermi surface are at 300 K, without spin–orbit coupling. The plasma frequency is Drude's, unscreened. All electrons are taken to have one mean free path λ, which isn't calculated. Correlations that make electrons heavier are left out.", "r²SCAN puts europium's filled 4f states too high, so the real crystal may be a semiconductor, with no Fermi surface.", "These are the figures of the magnetic order that is given, and can change much with that order.", "The remaining notes are on the crystal's structure and ground state.", "r²SCAN can make the volume of a compound of divalent Eu 5% too small.", "r²SCAN can choose the wrong magnetic order in a metal."], "caution": "The crystal's structure or ground state is in some doubt; see the notes after the results.", "values": {"plasma_frequency_eV": 1.92, "rms_fermi_velocity_1e5_m_per_s": 2.8, "resistivity_times_mean_free_path_1e-16_ohm_m2": 41.8, "lowest_plasma_frequency_eV": 1.33, "highest_plasma_frequency_eV": 2.16, "resistivity_times_mean_free_path_along_best_axis_1e-16_ohm_m2": 32.5, "resistivity_times_mean_free_path_along_worst_axis_1e-16_ohm_m2": 97.7}, "structure": {"cell": {"a": 4.007, "c": 20.434}, "sites": [["Eu", "3a", 0, 0, 0], ["Zr", "3b", 0, 0, 0.5], ["As", "6c", 0, 0, 0.2412]], "relaxed_in": "r²SCAN", "starting_structure": "a calculated one from the Alexandria database"}, "ground_state": {"method": "r²SCAN", "program": "dft", "energy_above_hull_meV_per_atom": 0, "magnetic_order": "antiferromagnetic"}, "notes_on_the_results": {"notes": ["The plasma frequency is 2.16 eV in the ab plane and 1.33 along c, with a root mean square of 1.92. On their own k-mesh, these sums have 0.43 states per eV and atom at the Fermi level.", "The resistivity times λ is 32.5 × 10⁻¹⁶ Ω m² in the ab plane and 97.7 along c, with a harmonic mean of 41.8.", "The remaining notes are on the crystal's structure and ground state.", "r²SCAN puts europium's filled 4f states too high, which often closes a gap. In that functional the crystal's electrons nearly fill whole bands, so the real one may well be a semiconductor."]}, "run_times": {"this_property": ["r²SCAN single point with band energies, 5 runs (8 atoms, 1,352 k-points, spin-polarised): from 17 s (bands at 49 k-points) to 38 s (bands at 320 k-points) on 16 vCPUs (AMD EPYC), summing to 2.2 min.", "BoltzTraP2, band interpolation and Boltzmann transport, 3 runs (8 atoms, 18 bands): from 8 s (49 irreducible k-points) to 9 s (338 irreducible k-points) on 4 vCPUs (Intel Xeon), summing to 26 s.", "Together these used 37 vCPU-minutes."]}}